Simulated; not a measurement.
{"formula": "Ba3Sc2WO9", "space_group": "P-3m1", "property": "dielectric response", "method": {"name": "r²SCAN perturbation theory, at 0 K", "program": "dft", "known_error": "In our tests against measurements, in r²SCAN, electronic permittivities under 5, in transition metals' compounds, were typically 10% off (4 crystals), and static ones from 20 to 40 were 16% off (20, mostly measured at room temperature)."}, "notes": ["The indices and the reflectance, at normal incidence, hold well below the gap and above the vibrations, and the polarisability is by Clausius and Mossotti's relation. A single permittivity is a mean over directions, and the single index and the reflectance follow from the mean electronic permittivity. The principal indices are listed lowest first, and the birefringence is their spread.", "Tensors have x along a and y in the plane of a and b, and a Born tensor is that of the atom at its site's listed position, with a row for each direction of the field. An element's sites are numbered in the structure's order.", "The listed frequencies are harmonic, at Γ and transverse, with each degenerate set given once. Stability away from Γ wasn't calculated.", "The values leave out spin–orbit coupling.", "The remaining notes are on the crystal's structure and ground state.", "The gap in r²SCAN is typically 20 to 30% too narrow, by our tests."], "structure": {"cell": {"a": 5.823, "c": 7.149}, "sites": [["Ba", "1a", 0, 0, 0], ["Ba", "2d", "1/3", "2/3", 0.3243], ["Sc", "2d", "1/3", "2/3", 0.8431], ["W", "1b", 0, 0, 0.5], ["O", "3e", 0.5, 0, 0], ["O", "6i", 0.157, 0.843, 0.6546]], "relaxed_in": "r²SCAN", "starting_structure": "a calculated one, made by putting other elements into a structure from the Materials Project or the Crystallography Open Database and relaxing it with the learned potential PET-OMat"}, "values": {"static_permittivity": 32.8, "electronic_permittivity": 4.56, "ionic_permittivity": 28.3, "refractive_index": 2.14, "principal_refractive_indices": [2.126, 2.14, 2.14], "birefringence": 0.014, "reflectance_below_the_gap": 0.131, "electronic_polarisability_Å3_per_formula_unit": 27.2, "static_permittivity_tensor": [[34.5, 0, 0], [0, 34.5, 0], [0, 0, 29.6]], "electronic_permittivity_tensor": [[4.58, 0, 0], [0, 4.58, 0], [0, 0, 4.52]], "born_charges_e": [{"site": "Ba1", "mean": 2.75, "tensor": [[2.55, 0, 0], [0, 2.55, 0], [0, 0, 3.13]]}, {"site": "Ba2", "mean": 2.76, "tensor": [[2.84, 0, 0], [0, 2.84, 0], [0, 0, 2.58]]}, {"site": "Sc", "mean": 4.58, "tensor": [[4.65, 0, 0], [0, 4.65, 0], [0, 0, 4.44]]}, {"site": "W", "mean": 7.48, "tensor": [[7.55, 0, 0], [0, 7.55, 0], [0, 0, 7.35]]}, {"site": "O1", "mean": -2.8, "tensor": [[-2.16, 0, 0], [0, -3.53, -0.8], [0, -0.79, -2.7]]}, {"site": "O2", "mean": -2.75, "tensor": [[-3.22, 0.8, -1.16], [0.8, -2.3, 0.67], [-1.11, 0.64, -2.74]]}], "infrared_active_frequencies_cm-1": [97, 99, 123, 126, 150, 228, 240, 246, 262, 288, 356, 414, 519, 550, 553, 771], "permittivity_that_each_adds": [0.0, 0.75, 7.13, 3.68, 0.79, 5.99, 0.14, 3.06, 4.06, 1.08, 0.0, 0.01, 0.62, 0.49, 0.46, 0.0], "other_optical_frequencies_cm-1": [102, 104, 143, 155, 156, 251, 332, 349, 422, 448, 572, 816], "highest_polar_longitudinal_frequency_cm-1": 772}, "ground_state": {"method": "r²SCAN", "program": "dft", "energy_above_hull_meV_per_atom": 0, "magnetic_order": "none"}, "notes_on_the_results": {"notes": ["Of the 28.3 that the ions add to the mean permittivity, 7.13 comes from the vibration at 123 cm⁻¹ (kinetic energy 53% Ba, 24% O and 21% W), 5.99 from that at 228 cm⁻¹ (58% O and 38% Sc) and 4.06 from that at 262 cm⁻¹ (58% O, 22% W and 17% Sc). The lowest vibration that adds 0.1 or more is at 99 cm⁻¹ (88% Ba), and adds 0.75. The polar vibrations' mean frequency, weighted by what each adds and taken over inverse squares, is 163 cm⁻¹.", "The lowest optical vibration's kinetic energy is 92% Ba, and the highest one's 99% O.", "The structure's symmetry forbids piezoelectricity."]}, "run_times": {"this_property": ["r²SCAN DFPT Γ-point phonons, permittivity and Born charges with their ground state (15 atoms, 100 k-points, further k-points of its own for the field's response): 35 s on 16 vCPUs (AMD EPYC)."]}}